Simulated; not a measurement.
{"formula": "CsZnIn2Br5", "space_group": "I4/mcm", "property": "electric field gradients and quadrupole couplings", "method": {"name": "r²SCAN+rVV10", "program": "dft", "known_error": "In our tests on 74 crystals, 83 quadrupole couplings of various elements lay typically 10% from the measured ones, and within 25% four times in five, though small ones can be far off."}, "notes": ["The gradients are for atoms at rest. Vzz is the tensor's principal value of largest size. A coupling is the size of eQVzz/h, for the isotope's tabulated quadrupole moment Q (Stone, IAEA, INDC(NDS)-0833, 2021). A site's number counts its element's sites in the structure's order.", "Spin–orbit coupling is left out, which can move the gradients at and beside In. In our tests it moved some heavy elements' by next to nothing, and Bi's in Bi₂Se₃ by over half.", "The remaining notes are on the crystal's structure and ground state.", "The gap of a halide in r²SCAN+rVV10 is typically 25 to 35% too narrow, by our tests."], "values": {"sites": {"Cs": {"Vzz_1e21_V_per_m2": -1.11, "asymmetry": 0.0, "isotope": "133Cs", "quadrupole_coupling_size_MHz": 0.092, "highest_NQR_line_MHz": 0.02}, "Zn": {"Vzz_1e21_V_per_m2": -1.47, "asymmetry": 0.0, "isotope": "67Zn", "quadrupole_coupling_size_MHz": 4.34, "highest_NQR_line_MHz": 1.3}, "In": {"Vzz_1e21_V_per_m2": -3.49, "asymmetry": 0.46, "isotope": "115In", "quadrupole_coupling_size_MHz": 65.2, "highest_NQR_line_MHz": 10.7}, "Br1": {"Vzz_1e21_V_per_m2": -9.24, "asymmetry": 0.0, "Vzz_axis": "along c", "isotope": "79Br", "quadrupole_coupling_size_MHz": 69.0, "highest_NQR_line_MHz": 34.5}, "Br2": {"Vzz_1e21_V_per_m2": 24.2, "asymmetry": 0.04, "Vzz_axis": "towards a neighbouring Zn", "isotope": "79Br", "quadrupole_coupling_size_MHz": 180, "highest_NQR_line_MHz": 90.2}}}, "structure": {"cell": {"a": 8.793, "c": 15.051}, "sites": [["Cs", "4a", 0, 0, 0.25], ["Zn", "4b", 0, 0.5, 0.25], ["In", "8h", 0.1592, 0.6592, 0], ["Br", "4c", 0, 0, 0], ["Br", "16l", 0.1511, 0.6511, 0.3504]], "relaxed_in": "r²SCAN+rVV10", "starting_structure": "a calculated one from the Alexandria database"}, "ground_state": {"method": "r²SCAN+rVV10", "program": "dft", "energy_above_hull_meV_per_atom": 3, "magnetic_order": "none"}, "notes_on_the_results": {"notes": ["By Löwdin's projections, Br1's p orbital along the axis of Vzz holds 1.86 electrons, and the two across it 1.77 each on average; Br2's p orbital along the axis of Vzz holds 1.73 electrons, and the two across it 1.86 each on average. These counts move charge from anions to cations, so they compare only between sites with like neighbours, and to about 0.03 electron. In our tests an imbalance of under 0.2 electron followed the gradient poorly."]}, "run_times": {"this_property": ["r²SCAN+rVV10 single point with electric field gradients (18 atoms, 75 k-points): 36 s on 4 vCPUs (Intel Xeon).", "r²SCAN+rVV10 single point (18 atoms, 75 k-points): 47 s on 4 vCPUs (Intel Xeon).", "Together these used 5.5 vCPU-minutes."]}}